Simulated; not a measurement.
{"formula": "SmBiW2O9", "space_group": "Pnma", "property": "the gap and the moments in a hybrid functional", "method": {"name": "a hybrid functional, starting from the crystal as relaxed in r²SCAN", "program": "dft", "settings": {"hybrid": "r2SCAN0"}, "run_in": "r²SCAN0", "as_run": ["The DFT code calculated the crystal as relaxed in r²SCAN, with no atom moved, in r²SCAN0, which has 25% exact exchange at every range, with the rest of exchange and correlation from r²SCAN."], "in_general": "Bands and any moments are made self-consistent in the hybrid from the ground state's magnetic order, with atoms held and without spin–orbit coupling. The less a crystal screens, the more exact exchange it needs. In our tests against 125 nonmagnetic solids' measured gaps, HSE06 was mostly nearer where PBE0 gave under 5 eV, which averaged 0.5 too wide. PBE0 was nearer above. Beyond 6.5 eV both fell short. The DFT code gives the levels and the moments, and our own scripts find the band edges among them.", "caveats": ["The 4f electrons of Sm are held in the core, so these bands lack their levels, some of which may really lie inside a gap.", "Spin–orbit coupling, which is left out, may narrow this gap. In our tests on 266 insulators with bismuth, pooled over methods from PBE and r²SCAN to hybrids and G₀W₀, it took 0.45 eV off the gap in the median, and up to 1.7.", "Our PAW files hold the 4f electrons of Sm in the core, as those of a trivalent ion, so its 4f moments and levels are left out unless a method treats that shell by name."]}, "notes": ["The DFT code calculated the crystal as relaxed in r²SCAN, with no atom moved, in r²SCAN0, which has 25% exact exchange at every range, with the rest of exchange and correlation from r²SCAN.", "The 4f electrons of Sm are held in the core, so these bands lack their levels, some of which may really lie inside a gap."], "values": {"band_gap_by_r²SCAN0_in_eV": 5.4}, "structure": {"cell": {"a": 32.444, "b": 5.67, "c": 4.005}, "sites": [["Sm", "4c", 0.167, 0.25, 0.2313], ["Bi", "4c", 0.0273, 0.25, 0.8032], ["W", "4c", 0.2938, 0.25, 0.2962], ["W", "4c", 0.422, 0.25, 0.7955], ["O", "4c", 0.24, 0.25, 0.2226], ["O", "4c", 0.2978, 0.25, 0.7402], ["O", "4c", 0.4277, 0.25, 0.2397], ["O", "8d", 0.0284, 0.5228, 0.2332], ["O", "8d", 0.1114, 0.5041, 0.2325], ["O", "8d", 0.1789, 0.0237, 0.7271]], "relaxed_in": "r²SCAN", "starting_structure": "a measured one from the Crystallography Open Database"}, "notes_on_the_results": {"notes": ["Band gap (r²SCAN0): 5.40 eV, indirect, from a point near k = (0, 0.31, 0) to a point near k = (0, 0, 0.41). The least direct gap is 5.54 eV, at a point near k = (0, 0, 0.44). Spin–orbit coupling, which is left out, may narrow this gap. In our tests on 266 insulators with bismuth, pooled over methods from PBE and r²SCAN to hybrids and G₀W₀, it took 0.45 eV off the gap in the median, and up to 1.7. r²SCAN's own gap is 3.50 eV, from a point near k = (0.35, 0.35, 0.5) to Γ, and its least direct gap is 3.67 eV. Here k is in the reciprocal axes of the conventional cell."]}, "run_times": {"this_calculation": ["r²SCAN0 single point with band energies (52 atoms, 18 k-points, bands at 11 k-points): 12 min on 32 vCPUs (AMD EPYC)."]}}